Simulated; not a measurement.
{"formula": "Pd4Si", "space_group": "Cmmm", "property": "surface energy and work function", "of": {"face": "(0 0 1)", "termination": "half a plane of Pd, with Pd2Si at 1.94 Å beneath it as cut"}, "method": {"name": "r²SCAN on a slab", "program": "dft", "known_error": "In our r²SCAN tests, work functions were 0.2 eV too low on average and up to 0.7 (37 faces of 16 crystals), and five elements' mean surface energies within 21% of measurement; compounds' are untested."}, "notes": ["The surface stress is rough: in our test on one face of a metal, it went from 0.8 to 1.9 N/m with the mesh and the thickness.", "The cut leaves half of one plane on each side, and a face that ends in a whole plane can have very different values.", "The cut breaks 35.8 Pd–Pd (2.78 to 2.85 Å) and 10.2 Pd–Si (2.40 Å) bonds per nm², for the two new faces together.", "The slab is bare and stoichiometric. A learned potential (PET-OMat) chose its cut and starting positions, from which r²SCAN relaxed it. A reconstruction may have been missed, and no other thickness was tried."], "structure": {"cell": {"a": 3.986, "b": 9.819, "c": 3.871}, "sites": [["Pd", "4i", 0, 0.3569, 0], ["Pd", "4j", 0, 0.1452, 0.5], ["Si", "2a", 0, 0, 0]], "relaxed_in": "r²SCAN", "starting_structure": "a calculated one from the Alexandria database", "slab": {"atoms": 40, "thickness_A": 15.5, "surface_cell": {"a": 3.99, "b": 9.82, "gamma": 90.0}}}, "values": {"surface_energy_J_per_m2": 1.65, "work_function_eV": 4.43, "tensile_surface_stress_averaged_over_directions_N_per_m": 1.5, "outer_atoms_move_out_from_slab_middle_A": {"Pd": -0.17}}, "ground_state": {"method": "r²SCAN", "program": "dft", "energy_above_hull_meV_per_atom": 20, "magnetic_order": "none"}, "notes_on_the_results": {"notes": ["Another cut of this face gives 1.57 J/m², as the mean of its two sides."]}, "run_times": {"this_property": ["The learned potential PET-OMat, first guess at the structure, which DFT may not use (5 atoms): 15 s on 4 vCPUs (AMD EPYC).", "The learned potential PET-OMat, screening and relaxations of candidate slabs, 3 runs (at most 112 atoms): from 25 s (1 face) to 3.9 min (13 faces) on 16 vCPUs, summing to 5.0 min.", "r²SCAN relaxation in a fixed cell, 2 runs (cell with vacuum, 4 steps): 30 s (30 atoms, 49 k-points) and 43 s (40 atoms, 40 k-points) on 16 vCPUs (AMD EPYC).", "r²SCAN single point, 3 runs: from 19 s (10 atoms, 1,428 k-points) to 69 s (40 atoms, 84 k-points, cell with vacuum) on 16 vCPUs (AMD EPYC), summing to 2.0 min.", "r²SCAN single point, 5 runs: from 14 s (5 atoms, 3,332 k-points) to 76 s (20 atoms, 154 k-points, cell with vacuum) on 4 vCPUs, summing to 3.8 min.", "r²SCAN relaxation in a fixed cell (20 atoms, 100 k-points, cell with vacuum, 6 steps): 68 s on 4 vCPUs (Intel Xeon 6975P-C).", "r²SCAN relaxation in a fixed cell (20 atoms, 70 k-points, cell with vacuum, 3 steps): 3 s on one H100 GPU.", "Together these used 2.5 vCPU-hours and 3 s of an H100.", "These runs were for 4 cuts of its faces together."]}}